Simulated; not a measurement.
{"material": "amorphous Nb₀.₇Ga₀.₃O₂.₂ on GaN", "family": "amorphous insulators on GaN and silicon carbide", "design": {"channel": "GaN", "host": "Nb", "guest": "Ga", "share": 0.3, "nitrogen": 0}, "what": "one periodic stack of amorphous Nb₀.₇Ga₀.₃O₂.₂ and GaN(0001), with two interfaces", "formula": "Ga130Nb24H18N120O84", "method": "Quenched from the melt with the learned potential PET-MAD, and partly relaxed in r²SCAN with the channel's inner planes held. The barriers use this stack's line-up, HSE06 edges for the channel, and dielectric-dependent PBE0 edges for the vibrating glass. The channel is two mirrored halves, whose backs are capped with hydrogen and face each other across a gap.", "check_against_measurements": {"summary": "Barriers for holes were compared with 18 photoemission values from three groups, mostly of simple oxides on GaN. A change of insulator within one group's values was 0.63 eV off, against 1.03 eV for predicting no change, but among the metal oxides alone it was hardly better than predicting no change. Barriers for electrons failed the same check (1.6 eV off, no better than no change), and oxynitrides, the interface's own dipole and the other properties are unchecked.", "properties": {"barrier for holes": {"bar": "missed, with an error in a change of 0.63 eV, where 0.5 was allowed and predicting no change gives 1.03", "least_change_taken_as_resolved": "0.65 eV"}}, "failed": {"barrier for electrons": "an error in a change of 1.63 eV, against a bar of 0.50 and 1.60 for predicting no change"}}, "known_limit": "Against 12 measured cases on GaN and SiC, ten of this method's conduction edges were within about 0.8 eV, as often high as low. MgO's was about 3 eV too low, and that of an oxide of Al and Ti 1.5 eV too high. So a change in the barrier for electrons between insulators was no better than predicting none.", "caveats": ["By our own rule, a cell is partly crystallised if its cations' strongest Bragg peak is over half a perfect crystal's. Glassy ones have 0.15 to 0.4 of it, and some lie between.", "The hybrid's gaps of these glasses can miss those of real films by about 2 eV either way. Silica's is 9.9 eV against a measured 8.9 (Afanas'ev and Stesmans, 2000), and MgO's barriers on GaN are 2.3 eV for holes and 0.1 for electrons, against a measured 1.2 and 2.8 (Supardan and colleagues, 2019)."], "quench_ps": 14.4, "partly_crystallised": false, "strongest_bragg_peak_of_the_cations": 0.287, "barriers_ev": {"electrons": 1.574, "holes": 0.941}, "r2scan_gap_at_one_k_point_ev": 2.348, "largest_force_left_ev_angstrom": 0.289, "structure_from_learned_potential": {"lattice_angstrom": [[9.567, 5.524, 0.0], [-9.567, 5.524, 0.0], [0.0, 0.0, 48.635]], "sites_fractional": [["Ga", 0.0023, 0.5031, 0.5758], ["Ga", 0.1671, 0.8344, 0.576], ["Ga", 0.9972, 0.0043, 0.5781], ["Ga", 0.1678, 0.3371, 0.5756], ["Ga", 0.3302, 0.6681, 0.5738], ["Ga", 0.3281, 0.1636, 0.5794], ["Ga", 0.5048, 0.5085, 0.5783], ["Ga", 0.6599, 0.8498, 0.5758], ["Ga", 0.5113, 0.9984, 0.5745], ["Ga", 0.6607, 0.3323, 0.5771], ["Ga", 0.8366, 0.6734, 0.5781], ["Ga", 0.8351, 0.1741, 0.5787], ["N", 0.1643, 0.6688, 0.562], ["N", 0.3401, 0.003, 0.5656], ["N", 0.1674, 0.1688, 0.5641], ["N", 0.3366, 0.5022, 0.5637], ["N", 0.4915, 0.8273, 0.5596], ["N", 0.4944, 0.3347, 0.5655], ["N", 0.6709, 0.6797, 0.5657], ["N", 0.8322, 0.0077, 0.5641], ["N", 0.6695, 0.1721, 0.5633], ["N", 0.8305, 0.5014, 0.565], ["N", 0.001, 0.8393, 0.5641], ["N", 0.0013, 0.3367, 0.5634], ["Ga", 0.1664, 0.667, 0.5226], ["Ga", 0.3345, 0.0009, 0.5241], ["Ga", 0.1669, 0.1666, 0.5239], ["Ga", 0.3343, 0.5001, 0.5234], ["Ga", 0.4992, 0.8324, 0.5212], ["Ga", 0.4985, 0.3331, 0.5244], ["Ga", 0.6674, 0.6687, 0.5244], ["Ga", 0.8337, 0.0016, 0.5239], ["Ga", 0.6681, 0.1678, 0.5234], ["Ga", 0.8329, 0.5001, 0.524], ["Ga", 0.9998, 0.8343, 0.5238], ["Ga", 0.9997, 0.3332, 0.5234], ["N", 0.0, 0.5, 0.5103], ["N", 0.1667, 0.8333, 0.5103], ["N", 0.0, 0.0, 0.5103], ["N", 0.1667, 0.3333, 0.5103], ["N", 0.3333, 0.6667, 0.5103], ["N", 0.3333, 0.1667, 0.5103], ["N", 0.5, 0.5, 0.5103], ["N", 0.6667, 0.8333, 0.5103], ["N", 0.5, 0.0, 0.5103], ["N", 0.6667, 0.3333, 0.5103], ["N", 0.8333, 0.6667, 0.5103], ["N", 0.8333, 0.1667, 0.5103], ["Ga", 0.0, 0.5, 0.4701], ["Ga", 0.1667, 0.8333, 0.4701], ["Ga", 0.0, 0.0, 0.4701], ["Ga", 0.1667, 0.3333, 0.4701], ["Ga", 0.3333, 0.6667, 0.4701], ["Ga", 0.3333, 0.1667, 0.4701], ["Ga", 0.5, 0.5, 0.4701], ["Ga", 0.6667, 0.8333, 0.4701], ["Ga", 0.5, 0.0, 0.4701], ["Ga", 0.6667, 0.3333, 0.4701], ["Ga", 0.8333, 0.6667, 0.4701], ["Ga", 0.8333, 0.1667, 0.4701], ["N", 0.1667, 0.6667, 0.4569], ["N", 0.3333, 1.0, 0.4569], ["N", 0.1667, 0.1667, 0.4569], ["N", 0.3333, 0.5, 0.4569], ["N", 0.5, 0.8333, 0.4569], ["N", 0.5, 0.3333, 0.4569], ["N", 0.6667, 0.6667, 0.4569], ["N", 0.8333, 1.0, 0.4569], ["N", 0.6667, 0.1667, 0.4569], ["N", 0.8333, 0.5, 0.4569], ["N", 0.0, 0.8333, 0.4569], ["N", 1.0, 0.3333, 0.4569], ["Ga", 0.1667, 0.6667, 0.4167], ["Ga", 0.3333, 1.0, 0.4167], ["Ga", 0.1667, 0.1667, 0.4167], ["Ga", 0.3333, 0.5, 0.4167], ["Ga", 0.5, 0.8333, 0.4167], ["Ga", 0.5, 0.3333, 0.4167], ["Ga", 0.6667, 0.6667, 0.4167], ["Ga", 0.8333, 1.0, 0.4167], ["Ga", 0.6667, 0.1667, 0.4167], ["Ga", 0.8333, 0.5, 0.4167], ["Ga", 0.0, 0.8333, 0.4167], ["Ga", 1.0, 0.3333, 0.4167], ["N", 0.0, 0.5, 0.4035], ["N", 0.1667, 0.8333, 0.4035], ["N", 0.0, 0.0, 0.4035], ["N", 0.1667, 0.3333, 0.4035], ["N", 0.3333, 0.6667, 0.4035], ["N", 0.3333, 0.1667, 0.4035], ["N", 0.5, 0.5, 0.4035], ["N", 0.6667, 0.8333, 0.4035], ["N", 0.5, 0.0, 0.4035], ["N", 0.6667, 0.3333, 0.4035], ["N", 0.8333, 0.6667, 0.4035], ["N", 0.8333, 0.1667, 0.4035], ["Ga", 0.0, 0.5, 0.3633], ["Ga", 0.1667, 0.8333, 0.3633], ["Ga", 0.0, 0.0, 0.3633], ["Ga", 0.1667, 0.3333, 0.3633], ["Ga", 0.3333, 0.6667, 0.3633], ["Ga", 0.3333, 0.1667, 0.3633], ["Ga", 0.5, 0.5, 0.3633], ["Ga", 0.6667, 0.8333, 0.3633], ["Ga", 0.5, 0.0, 0.3633], ["Ga", 0.6667, 0.3333, 0.3633], ["Ga", 0.8333, 0.6667, 0.3633], ["Ga", 0.8333, 0.1667, 0.3633], ["N", 0.1667, 0.6667, 0.3501], ["N", 0.3333, 1.0, 0.3501], ["N", 0.1667, 0.1667, 0.3501], ["N", 0.3333, 0.5, 0.3501], ["N", 0.5, 0.8333, 0.3501], ["N", 0.5, 0.3333, 0.3501], ["N", 0.6667, 0.6667, 0.3501], ["N", 0.8333, 1.0, 0.3501], ["N", 0.6667, 0.1667, 0.3501], ["N", 0.8333, 0.5, 0.3501], ["N", 0.0, 0.8333, 0.3501], ["N", 1.0, 0.3333, 0.3501], ["H", 0.3333, 1.0, 0.3292], ["H", 0.1667, 0.1667, 0.3292], ["H", 0.3333, 0.5, 0.3292], ["H", 0.5, 0.8333, 0.3292], ["H", 0.6667, 0.6667, 0.3292], ["H", 0.6667, 0.1667, 0.3292], ["H", 0.8333, 0.5, 0.3292], ["H", 0.0, 0.8333, 0.3292], ["H", 1.0, 0.3333, 0.3292], ["Ga", 0.0053, 0.5084, 0.0003], ["Ga", 0.1737, 0.8395, 0.9993], ["Ga", 0.0028, 0.0028, 0.9999], ["Ga", 0.1663, 0.3322, 0.002], ["Ga", 0.3342, 0.6676, 0.0017], ["Ga", 0.3398, 0.1745, 0.9985], ["Ga", 0.5023, 0.5015, 0.0012], ["Ga", 0.6698, 0.8369, 0.9996], ["Ga", 0.5013, 0.0021, 0.9974], ["Ga", 0.6704, 0.3416, 0.0019], ["Ga", 0.8357, 0.672, 0.0018], ["Ga", 0.8346, 0.1694, 0.0018], ["N", 0.1701, 0.6712, 0.0142], ["N", 0.3403, 0.0085, 0.0123], ["N", 0.1701, 0.1672, 0.0131], ["N", 0.3338, 0.4998, 0.0139], ["N", 0.5029, 0.8367, 0.0121], ["N", 0.5026, 0.337, 0.0145], ["N", 0.6675, 0.6701, 0.0135], ["N", 0.8348, 0.0023, 0.0136], ["N", 0.6673, 0.1704, 0.0123], ["N", 0.8391, 0.5064, 0.0139], ["N", 0.0052, 0.8379, 0.0131], ["N", 0.0018, 0.3391, 0.0133], ["Ga", 0.1668, 0.6674, 0.0537], ["Ga", 0.3348, 0.0016, 0.0525], ["Ga", 0.1677, 0.1661, 0.0533], ["Ga", 0.3336, 0.5, 0.0538], ["Ga", 0.5008, 0.8345, 0.0529], ["Ga", 0.4996, 0.3332, 0.0538], ["Ga", 0.6666, 0.6671, 0.0536], ["Ga", 0.8336, 0.9998, 0.0535], ["Ga", 0.6658, 0.1665, 0.053], ["Ga", 0.8345, 0.5009, 0.0538], ["Ga", 0.0016, 0.8344, 0.0533], ["Ga", 0.0004, 0.3347, 0.0536], ["N", 0.0, 0.5, 0.0666], ["N", 0.1667, 0.8333, 0.0666], ["N", 0.0, 0.0, 0.0666], ["N", 0.1667, 0.3333, 0.0666], ["N", 0.3333, 0.6667, 0.0666], ["N", 0.3333, 0.1667, 0.0666], ["N", 0.5, 0.5, 0.0666], ["N", 0.6667, 0.8333, 0.0666], ["N", 0.5, 0.0, 0.0666], ["N", 0.6667, 0.3333, 0.0666], ["N", 0.8333, 0.6667, 0.0666], ["N", 0.8333, 0.1667, 0.0666], ["Ga", 0.0, 0.5, 0.1068], ["Ga", 0.1667, 0.8333, 0.1068], ["Ga", 0.0, 0.0, 0.1068], ["Ga", 0.1667, 0.3333, 0.1068], ["Ga", 0.3333, 0.6667, 0.1068], ["Ga", 0.3333, 0.1667, 0.1068], ["Ga", 0.5, 0.5, 0.1068], ["Ga", 0.6667, 0.8333, 0.1068], ["Ga", 0.5, 0.0, 0.1068], ["Ga", 0.6667, 0.3333, 0.1068], ["Ga", 0.8333, 0.6667, 0.1068], ["Ga", 0.8333, 0.1667, 0.1068], ["N", 0.1667, 0.6667, 0.12], ["N", 0.3333, 1.0, 0.12], ["N", 0.1667, 0.1667, 0.12], ["N", 0.3333, 0.5, 0.12], ["N", 0.5, 0.8333, 0.12], ["N", 0.5, 0.3333, 0.12], ["N", 0.6667, 0.6667, 0.12], ["N", 0.8333, 1.0, 0.12], ["N", 0.6667, 0.1667, 0.12], ["N", 0.8333, 0.5, 0.12], ["N", 0.0, 0.8333, 0.12], ["N", 1.0, 0.3333, 0.12], ["Ga", 0.1667, 0.6667, 0.1602], ["Ga", 0.3333, 1.0, 0.1602], ["Ga", 0.1667, 0.1667, 0.1602], ["Ga", 0.3333, 0.5, 0.1602], ["Ga", 0.5, 0.8333, 0.1602], ["Ga", 0.5, 0.3333, 0.1602], ["Ga", 0.6667, 0.6667, 0.1602], ["Ga", 0.8333, 1.0, 0.1602], ["Ga", 0.6667, 0.1667, 0.1602], ["Ga", 0.8333, 0.5, 0.1602], ["Ga", 0.0, 0.8333, 0.1602], ["Ga", 1.0, 0.3333, 0.1602], ["N", 0.0, 0.5, 0.1734], ["N", 0.1667, 0.8333, 0.1734], ["N", 0.0, 0.0, 0.1734], ["N", 0.1667, 0.3333, 0.1734], ["N", 0.3333, 0.6667, 0.1734], ["N", 0.3333, 0.1667, 0.1734], ["N", 0.5, 0.5, 0.1734], ["N", 0.6667, 0.8333, 0.1734], ["N", 0.5, 0.0, 0.1734], ["N", 0.6667, 0.3333, 0.1734], ["N", 0.8333, 0.6667, 0.1734], ["N", 0.8333, 0.1667, 0.1734], ["Ga", 0.0, 0.5, 0.2136], ["Ga", 0.1667, 0.8333, 0.2136], ["Ga", 0.0, 0.0, 0.2136], ["Ga", 0.1667, 0.3333, 0.2136], ["Ga", 0.3333, 0.6667, 0.2136], ["Ga", 0.3333, 0.1667, 0.2136], ["Ga", 0.5, 0.5, 0.2136], ["Ga", 0.6667, 0.8333, 0.2136], ["Ga", 0.5, 0.0, 0.2136], ["Ga", 0.6667, 0.3333, 0.2136], ["Ga", 0.8333, 0.6667, 0.2136], ["Ga", 0.8333, 0.1667, 0.2136], ["N", 0.1667, 0.6667, 0.2268], ["N", 0.3333, 1.0, 0.2268], ["N", 0.1667, 0.1667, 0.2268], ["N", 0.3333, 0.5, 0.2268], ["N", 0.5, 0.8333, 0.2268], ["N", 0.5, 0.3333, 0.2268], ["N", 0.6667, 0.6667, 0.2268], ["N", 0.8333, 1.0, 0.2268], ["N", 0.6667, 0.1667, 0.2268], ["N", 0.8333, 0.5, 0.2268], ["N", 0.0, 0.8333, 0.2268], ["N", 1.0, 0.3333, 0.2268], ["H", 0.3333, 1.0, 0.2477], ["H", 0.1667, 0.1667, 0.2477], ["H", 0.3333, 0.5, 0.2477], ["H", 0.5, 0.8333, 0.2477], ["H", 0.6667, 0.6667, 0.2477], ["H", 0.6667, 0.1667, 0.2477], ["H", 0.8333, 0.5, 0.2477], ["H", 0.0, 0.8333, 0.2477], ["H", 1.0, 0.3333, 0.2477], ["Nb", 0.5318, 0.3448, 0.9396], ["Nb", 0.3029, 0.2711, 0.6893], ["O", 0.6975, 0.8369, 0.9613], ["Nb", 0.0043, 0.6552, 0.6374], ["O", 0.4659, 0.378, 0.6691], ["O", 0.4846, 0.4927, 0.9633], ["O", 0.0741, 0.1716, 0.8659], ["O", 0.9863, 0.5339, 0.8826], ["O", 0.1467, 0.5776, 0.6636], ["O", 0.4068, 0.9442, 0.6445], ["O", 0.0933, 0.8107, 0.6618], ["O", 0.1427, 0.2098, 0.6666], ["O", 0.9768, 0.7239, 0.9198], ["O", 0.2709, 0.1194, 0.6175], ["O", 0.1313, 0.0172, 0.8194], ["O", 0.6048, 0.9525, 0.6036], ["Ga", 0.8726, 0.561, 0.9441], ["O", 0.3371, 0.5218, 0.6571], ["O", 0.5192, 0.4233, 0.8577], ["O", 0.2258, 0.6875, 0.9112], ["Ga", 0.9218, 0.0083, 0.8782], ["O", 0.3337, 0.1147, 0.8667], ["O", 0.2793, 0.4664, 0.9149], ["O", 0.5491, 0.056, 0.85], ["Nb", 0.8346, 0.8385, 0.94], ["O", 0.9118, 0.2921, 0.859], ["O", 0.2592, 0.4098, 0.706], ["O", 0.7352, 0.155, 0.9116], ["O", 0.7232, 0.2015, 0.7932], ["O", 0.5379, 0.459, 0.9122], ["Nb", 0.5088, 0.2453, 0.8536], ["O", 0.5772, 0.9075, 0.8163], ["Nb", 0.0239, 0.1562, 0.7902], ["O", 0.8767, 0.6693, 0.6156], ["O", 0.1552, 0.5939, 0.7267], ["Ga", 0.4783, 0.8401, 0.6297], ["O", 0.1677, 0.3104, 0.8092], ["O", 0.4972, 0.0298, 0.767], ["O", 0.991, 0.0082, 0.9621], ["O", 0.5683, 0.7737, 0.6496], ["O", 0.4952, 0.6818, 0.8922], ["Ga", 0.6702, 0.1035, 0.7025], ["O", 0.6313, 0.3079, 0.7532], ["O", 0.2136, 0.8467, 0.9633], ["O", 0.2583, 0.6729, 0.7856], ["O", 0.1615, 0.3222, 0.9629], ["O", 0.8372, 0.6888, 0.9633], ["O", 0.8587, 0.1787, 0.9639], ["Ga", 0.328, 0.487, 0.9502], ["O", 0.1369, 0.7899, 0.8548], ["Nb", 0.5658, 0.8949, 0.8563], ["O", 0.3486, 0.2196, 0.7222], ["O", 0.6303, 0.2971, 0.6149], ["O", 0.1555, 0.8341, 0.7509], ["O", 0.0311, 0.0029, 0.772], ["Nb", 0.0769, 0.3103, 0.8443], ["O", 0.9571, 0.2427, 0.7668], ["O", 0.851, 0.2387, 0.6149], ["Nb", 0.1212, 0.6616, 0.7622], ["Nb", 0.2453, 0.5681, 0.6964], ["Nb", 0.2076, 0.7074, 0.8238], ["O", 0.0131, 0.5456, 0.962], ["O", 0.862, 0.4815, 0.6539], ["Nb", 0.4651, 0.156, 0.7435], ["O", 0.4178, 0.7191, 0.6998], ["O", 0.3775, 0.2192, 0.9616], ["O", 0.2259, 0.4563, 0.8631], ["O", 0.34, 0.6781, 0.6121], ["O", 0.5145, 0.219, 0.8172], ["O", 0.4891, 0.9153, 0.8959], ["O", 0.3549, 0.7361, 0.8514], ["O", 0.6835, 0.4, 0.9654], ["O", 0.9931, 0.3127, 0.915], ["O", 0.6866, 0.3093, 0.871], ["Nb", 0.3047, 0.6035, 0.8896], ["O", 0.0085, 0.9031, 0.8751], ["Nb", 0.5535, 0.0496, 0.9224], ["O", 0.097, 0.5259, 0.8286], ["O", 0.7094, 0.9658, 0.7021], ["Nb", 0.5201, 0.5608, 0.6527], ["Ga", 0.2022, 0.5189, 0.6313], ["O", 0.3137, 0.1062, 0.7712], ["Nb", 0.6153, 0.6044, 0.8759], ["O", 0.7441, 0.7486, 0.9088], ["Ga", 0.6064, 0.8012, 0.6879], ["Nb", 0.8151, 0.3016, 0.7616], ["Nb", 0.5315, 0.0451, 0.8054], ["Ga", 0.1899, 0.6912, 0.9475], ["O", 0.7806, 0.4263, 0.9186], ["O", 0.916, 0.1161, 0.8195], ["O", 0.0492, 0.5338, 0.6134], ["Nb", 0.1625, 0.9503, 0.7856], ["O", 0.9187, 0.0253, 0.9167], ["O", 0.9834, 0.031, 0.6144], ["O", 0.5467, 0.5366, 0.6157], ["O", 0.4978, 0.1825, 0.9173], ["O", 0.1596, 0.8197, 0.6136], ["O", 0.6163, 0.7134, 0.849], ["Ga", 0.1686, 0.9788, 0.8532], ["Nb", 0.9929, 0.194, 0.9406], ["O", 0.7955, 0.2404, 0.7257], ["O", 0.4995, 0.0806, 0.7128], ["Nb", 0.9782, 0.6988, 0.8817], ["O", 0.9382, 0.497, 0.7654], ["O", 0.0792, 0.7433, 0.7985], ["Nb", 0.2558, 0.9709, 0.6448], ["O", 0.3085, 0.633, 0.9641], ["O", 0.5326, 0.0029, 0.9599], ["O", 0.1756, 0.3514, 0.6141], ["O", 0.2888, 0.0903, 0.673], ["O", 0.6871, 0.1771, 0.6672], ["Ga", 0.1286, 0.1765, 0.6302], ["O", 0.7989, 0.6229, 0.8685], ["Nb", 0.7607, 0.2978, 0.6389], ["O", 0.6404, 0.6538, 0.6823], ["O", 0.3297, 0.9337, 0.8103], ["O", 0.7482, 0.9705, 0.8681], ["Nb", 0.8417, 0.3394, 0.8914]]}, "structure_after_r2scan": {"lattice_angstrom": [[9.567, 5.524, 0.0], [-9.567, 5.524, 0.0], [0.0, 0.0, 48.635]], "sites_fractional": [["Ga", 0.0037, 0.4993, 0.5758], ["Ga", 0.1676, 0.8305, 0.5759], ["Ga", 0.9978, 0.0002, 0.5778], ["Ga", 0.1688, 0.3324, 0.5757], ["Ga", 0.3311, 0.6643, 0.574], ["Ga", 0.3288, 0.1584, 0.5795], ["Ga", 0.5052, 0.5037, 0.5781], ["Ga", 0.6616, 0.8459, 0.5759], ["Ga", 0.5126, 0.9939, 0.5751], ["Ga", 0.6612, 0.3275, 0.5775], ["Ga", 0.8373, 0.6685, 0.5784], ["Ga", 0.8365, 0.1706, 0.5786], ["N", 0.1656, 0.6653, 0.5619], ["N", 0.3414, 0.9989, 0.5655], ["N", 0.1687, 0.1648, 0.5639], ["N", 0.3372, 0.4986, 0.5637], ["N", 0.4926, 0.824, 0.5597], ["N", 0.4954, 0.3303, 0.5655], ["N", 0.672, 0.676, 0.5658], ["N", 0.8332, 0.0044, 0.5639], ["N", 0.6702, 0.1676, 0.5634], ["N", 0.8313, 0.497, 0.5651], ["N", 0.0013, 0.8348, 0.5641], ["N", 0.0028, 0.3333, 0.5633], ["Ga", 0.1666, 0.6667, 0.5226], ["Ga", 0.3349, 0.0005, 0.5242], ["Ga", 0.1671, 0.1662, 0.5239], ["Ga", 0.3342, 0.4997, 0.5235], ["Ga", 0.4992, 0.8322, 0.5213], ["Ga", 0.4986, 0.3324, 0.5245], ["Ga", 0.6677, 0.6685, 0.5245], ["Ga", 0.8337, 0.0013, 0.5238], ["Ga", 0.668, 0.1673, 0.5235], ["Ga", 0.8329, 0.4996, 0.5242], ["Ga", 0.9997, 0.8337, 0.5239], ["Ga", 1.0, 0.3329, 0.5234], ["N", 0.0, 0.5, 0.5103], ["N", 0.1667, 0.8333, 0.5103], ["N", 0.0, 0.0, 0.5103], ["N", 0.1667, 0.3333, 0.5103], ["N", 0.3333, 0.6667, 0.5103], ["N", 0.3333, 0.1667, 0.5103], ["N", 0.5, 0.5, 0.5103], ["N", 0.6667, 0.8333, 0.5103], ["N", 0.5, 0.0, 0.5103], ["N", 0.6667, 0.3333, 0.5103], ["N", 0.8333, 0.6667, 0.5103], ["N", 0.8333, 0.1667, 0.5103], ["Ga", 0.0, 0.5, 0.4701], ["Ga", 0.1667, 0.8333, 0.4701], ["Ga", 0.0, 0.0, 0.4701], ["Ga", 0.1667, 0.3333, 0.4701], ["Ga", 0.3333, 0.6667, 0.4701], ["Ga", 0.3333, 0.1667, 0.4701], ["Ga", 0.5, 0.5, 0.4701], ["Ga", 0.6667, 0.8333, 0.4701], ["Ga", 0.5, 0.0, 0.4701], ["Ga", 0.6667, 0.3333, 0.4701], ["Ga", 0.8333, 0.6667, 0.4701], ["Ga", 0.8333, 0.1667, 0.4701], ["N", 0.1667, 0.6667, 0.4569], ["N", 0.3333, 1.0, 0.4569], ["N", 0.1667, 0.1667, 0.4569], ["N", 0.3333, 0.5, 0.4569], ["N", 0.5, 0.8333, 0.4569], ["N", 0.5, 0.3333, 0.4569], ["N", 0.6667, 0.6667, 0.4569], ["N", 0.8333, 1.0, 0.4569], ["N", 0.6667, 0.1667, 0.4569], ["N", 0.8333, 0.5, 0.4569], ["N", 0.0, 0.8333, 0.4569], ["N", 1.0, 0.3333, 0.4569], ["Ga", 0.1667, 0.6667, 0.4167], ["Ga", 0.3333, 1.0, 0.4167], ["Ga", 0.1667, 0.1667, 0.4167], ["Ga", 0.3333, 0.5, 0.4167], ["Ga", 0.5, 0.8333, 0.4167], ["Ga", 0.5, 0.3333, 0.4167], ["Ga", 0.6667, 0.6667, 0.4167], ["Ga", 0.8333, 1.0, 0.4167], ["Ga", 0.6667, 0.1667, 0.4167], ["Ga", 0.8333, 0.5, 0.4167], ["Ga", 0.0, 0.8333, 0.4167], ["Ga", 1.0, 0.3333, 0.4167], ["N", 0.0, 0.5, 0.4035], ["N", 0.1667, 0.8333, 0.4035], ["N", 0.0, 0.0, 0.4035], ["N", 0.1667, 0.3333, 0.4035], ["N", 0.3333, 0.6667, 0.4035], ["N", 0.3333, 0.1667, 0.4035], ["N", 0.5, 0.5, 0.4035], ["N", 0.6667, 0.8333, 0.4035], ["N", 0.5, 0.0, 0.4035], ["N", 0.6667, 0.3333, 0.4035], ["N", 0.8333, 0.6667, 0.4035], ["N", 0.8333, 0.1667, 0.4035], ["Ga", 0.0, 0.5, 0.3633], ["Ga", 0.1667, 0.8333, 0.3633], ["Ga", 0.0, 0.0, 0.3633], ["Ga", 0.1667, 0.3333, 0.3633], ["Ga", 0.3333, 0.6667, 0.3633], ["Ga", 0.3333, 0.1667, 0.3633], ["Ga", 0.5, 0.5, 0.3633], ["Ga", 0.6667, 0.8333, 0.3633], ["Ga", 0.5, 0.0, 0.3633], ["Ga", 0.6667, 0.3333, 0.3633], ["Ga", 0.8333, 0.6667, 0.3633], ["Ga", 0.8333, 0.1667, 0.3633], ["N", 0.1667, 0.6667, 0.3501], ["N", 0.3333, 1.0, 0.3501], ["N", 0.1667, 0.1667, 0.3501], ["N", 0.3333, 0.5, 0.3501], ["N", 0.5, 0.8333, 0.3501], ["N", 0.5, 0.3333, 0.3501], ["N", 0.6667, 0.6667, 0.3501], ["N", 0.8333, 1.0, 0.3501], ["N", 0.6667, 0.1667, 0.3501], ["N", 0.8333, 0.5, 0.3501], ["N", 0.0, 0.8333, 0.3501], ["N", 1.0, 0.3333, 0.3501], ["H", 0.3333, 1.0, 0.3292], ["H", 0.1667, 0.1667, 0.3292], ["H", 0.3333, 0.5, 0.3292], ["H", 0.5, 0.8333, 0.3292], ["H", 0.6667, 0.6667, 0.3292], ["H", 0.6667, 0.1667, 0.3292], ["H", 0.8333, 0.5, 0.3292], ["H", 0.0, 0.8333, 0.3292], ["H", 1.0, 0.3333, 0.3292], ["Ga", 0.0001, 0.505, 0.0001], ["Ga", 0.1702, 0.8368, 0.9988], ["Ga", 0.999, 0.0, 0.999], ["Ga", 0.162, 0.3289, 0.0015], ["Ga", 0.3304, 0.6647, 0.0011], ["Ga", 0.3373, 0.1718, 0.9988], ["Ga", 0.4987, 0.4986, 0.0006], ["Ga", 0.6671, 0.8342, 0.9994], ["Ga", 0.4984, 0.0001, 0.9979], ["Ga", 0.6665, 0.3396, 0.0018], ["Ga", 0.8325, 0.6699, 0.0014], ["Ga", 0.8314, 0.1666, 0.0015], ["N", 0.1665, 0.6682, 0.0138], ["N", 0.3364, 0.0048, 0.0123], ["N", 0.1669, 0.1647, 0.0128], ["N", 0.3302, 0.4971, 0.0136], ["N", 0.4996, 0.8337, 0.012], ["N", 0.4996, 0.3352, 0.0146], ["N", 0.6642, 0.6673, 0.0133], ["N", 0.832, 0.0001, 0.0135], ["N", 0.6648, 0.1688, 0.0124], ["N", 0.8355, 0.5045, 0.014], ["N", 0.0022, 0.836, 0.0128], ["N", 0.9985, 0.3365, 0.0131], ["Ga", 0.1664, 0.6672, 0.0534], ["Ga", 0.334, 0.0009, 0.0525], ["Ga", 0.167, 0.1657, 0.053], ["Ga", 0.3331, 0.4997, 0.0535], ["Ga", 0.5003, 0.8339, 0.0527], ["Ga", 0.4993, 0.3332, 0.0538], ["Ga", 0.6661, 0.6668, 0.0534], ["Ga", 0.8334, 0.9995, 0.0533], ["Ga", 0.6656, 0.1665, 0.053], ["Ga", 0.8341, 0.5009, 0.0538], ["Ga", 0.0012, 0.8343, 0.0529], ["Ga", 0.0, 0.3344, 0.0534], ["N", 0.0, 0.5, 0.0666], ["N", 0.1667, 0.8333, 0.0666], ["N", 0.0, 0.0, 0.0666], ["N", 0.1667, 0.3333, 0.0666], ["N", 0.3333, 0.6667, 0.0666], ["N", 0.3333, 0.1667, 0.0666], ["N", 0.5, 0.5, 0.0666], ["N", 0.6667, 0.8333, 0.0666], ["N", 0.5, 0.0, 0.0666], ["N", 0.6667, 0.3333, 0.0666], ["N", 0.8333, 0.6667, 0.0666], ["N", 0.8333, 0.1667, 0.0666], ["Ga", 0.0, 0.5, 0.1068], ["Ga", 0.1667, 0.8333, 0.1068], ["Ga", 0.0, 0.0, 0.1068], ["Ga", 0.1667, 0.3333, 0.1068], ["Ga", 0.3333, 0.6667, 0.1068], ["Ga", 0.3333, 0.1667, 0.1068], ["Ga", 0.5, 0.5, 0.1068], ["Ga", 0.6667, 0.8333, 0.1068], ["Ga", 0.5, 0.0, 0.1068], ["Ga", 0.6667, 0.3333, 0.1068], ["Ga", 0.8333, 0.6667, 0.1068], ["Ga", 0.8333, 0.1667, 0.1068], ["N", 0.1667, 0.6667, 0.12], ["N", 0.3333, 1.0, 0.12], ["N", 0.1667, 0.1667, 0.12], ["N", 0.3333, 0.5, 0.12], ["N", 0.5, 0.8333, 0.12], ["N", 0.5, 0.3333, 0.12], ["N", 0.6667, 0.6667, 0.12], ["N", 0.8333, 1.0, 0.12], ["N", 0.6667, 0.1667, 0.12], ["N", 0.8333, 0.5, 0.12], ["N", 0.0, 0.8333, 0.12], ["N", 1.0, 0.3333, 0.12], ["Ga", 0.1667, 0.6667, 0.1602], ["Ga", 0.3333, 1.0, 0.1602], ["Ga", 0.1667, 0.1667, 0.1602], ["Ga", 0.3333, 0.5, 0.1602], ["Ga", 0.5, 0.8333, 0.1602], ["Ga", 0.5, 0.3333, 0.1602], ["Ga", 0.6667, 0.6667, 0.1602], ["Ga", 0.8333, 1.0, 0.1602], ["Ga", 0.6667, 0.1667, 0.1602], ["Ga", 0.8333, 0.5, 0.1602], ["Ga", 0.0, 0.8333, 0.1602], ["Ga", 1.0, 0.3333, 0.1602], ["N", 0.0, 0.5, 0.1734], ["N", 0.1667, 0.8333, 0.1734], ["N", 0.0, 0.0, 0.1734], ["N", 0.1667, 0.3333, 0.1734], ["N", 0.3333, 0.6667, 0.1734], ["N", 0.3333, 0.1667, 0.1734], ["N", 0.5, 0.5, 0.1734], ["N", 0.6667, 0.8333, 0.1734], ["N", 0.5, 0.0, 0.1734], ["N", 0.6667, 0.3333, 0.1734], ["N", 0.8333, 0.6667, 0.1734], ["N", 0.8333, 0.1667, 0.1734], ["Ga", 0.0, 0.5, 0.2136], ["Ga", 0.1667, 0.8333, 0.2136], ["Ga", 0.0, 0.0, 0.2136], ["Ga", 0.1667, 0.3333, 0.2136], ["Ga", 0.3333, 0.6667, 0.2136], ["Ga", 0.3333, 0.1667, 0.2136], ["Ga", 0.5, 0.5, 0.2136], ["Ga", 0.6667, 0.8333, 0.2136], ["Ga", 0.5, 0.0, 0.2136], ["Ga", 0.6667, 0.3333, 0.2136], ["Ga", 0.8333, 0.6667, 0.2136], ["Ga", 0.8333, 0.1667, 0.2136], ["N", 0.1667, 0.6667, 0.2268], ["N", 0.3333, 1.0, 0.2268], ["N", 0.1667, 0.1667, 0.2268], ["N", 0.3333, 0.5, 0.2268], ["N", 0.5, 0.8333, 0.2268], ["N", 0.5, 0.3333, 0.2268], ["N", 0.6667, 0.6667, 0.2268], ["N", 0.8333, 1.0, 0.2268], ["N", 0.6667, 0.1667, 0.2268], ["N", 0.8333, 0.5, 0.2268], ["N", 0.0, 0.8333, 0.2268], ["N", 1.0, 0.3333, 0.2268], ["H", 0.3333, 1.0, 0.2477], ["H", 0.1667, 0.1667, 0.2477], ["H", 0.3333, 0.5, 0.2477], ["H", 0.5, 0.8333, 0.2477], ["H", 0.6667, 0.6667, 0.2477], ["H", 0.6667, 0.1667, 0.2477], ["H", 0.8333, 0.5, 0.2477], ["H", 0.0, 0.8333, 0.2477], ["H", 1.0, 0.3333, 0.2477], ["Nb", 0.5241, 0.3364, 0.9386], ["Nb", 0.309, 0.2552, 0.6889], ["O", 0.6876, 0.8295, 0.9613], ["Nb", 0.0051, 0.6419, 0.6372], ["O", 0.4709, 0.3622, 0.6682], ["O", 0.4749, 0.4847, 0.9629], ["O", 0.0419, 0.1477, 0.8646], ["O", 0.9591, 0.512, 0.8818], ["O", 0.1505, 0.5613, 0.664], ["O", 0.4098, 0.9311, 0.6441], ["O", 0.0978, 0.795, 0.6617], ["O", 0.1465, 0.194, 0.6664], ["O", 0.9535, 0.7067, 0.9186], ["O", 0.2728, 0.1097, 0.6172], ["O", 0.107, 0.9972, 0.8159], ["O", 0.6065, 0.9447, 0.604], ["Ga", 0.8525, 0.5441, 0.9439], ["O", 0.3413, 0.5065, 0.6569], ["O", 0.4913, 0.393, 0.8583], ["O", 0.1952, 0.6654, 0.9109], ["Ga", 0.8914, 0.9872, 0.8772], ["O", 0.2973, 0.0865, 0.8656], ["O", 0.2634, 0.4531, 0.9149], ["O", 0.5107, 0.0245, 0.8508], ["Nb", 0.8192, 0.826, 0.9389], ["O", 0.8833, 0.2648, 0.859], ["O", 0.2671, 0.3936, 0.7058], ["O", 0.71, 0.1382, 0.9119], ["O", 0.6923, 0.1593, 0.7964], ["O", 0.5126, 0.4454, 0.9119], ["Nb", 0.476, 0.2127, 0.8535], ["O", 0.5381, 0.8704, 0.8188], ["Nb", 0.9741, 0.0686, 0.7949], ["O", 0.8781, 0.6589, 0.6156], ["O", 0.1558, 0.5634, 0.7272], ["Ga", 0.4835, 0.828, 0.6303], ["O", 0.0993, 0.2538, 0.8113], ["O", 0.4708, 0.9869, 0.7684], ["O", 0.9811, 0.0018, 0.9614], ["O", 0.5722, 0.7583, 0.6495], ["O", 0.4735, 0.6753, 0.891], ["Ga", 0.6684, 0.0802, 0.7021], ["O", 0.6147, 0.2582, 0.7544], ["O", 0.2, 0.8364, 0.9625], ["O", 0.2389, 0.6384, 0.787], ["O", 0.151, 0.313, 0.9625], ["O", 0.8287, 0.6815, 0.9631], ["O", 0.8493, 0.1699, 0.9636], ["Ga", 0.3179, 0.4781, 0.9497], ["O", 0.1023, 0.7658, 0.8528], ["Nb", 0.5304, 0.8625, 0.859], ["O", 0.3571, 0.2011, 0.7208], ["O", 0.6312, 0.2864, 0.615], ["O", 0.1332, 0.7855, 0.7499], ["O", 0.988, 0.931, 0.7712], ["Nb", 0.0607, 0.3032, 0.8456], ["O", 0.9039, 0.1571, 0.7703], ["O", 0.8535, 0.2301, 0.6151], ["Nb", 0.1045, 0.6153, 0.7621], ["Nb", 0.2513, 0.5495, 0.6964], ["Nb", 0.178, 0.6813, 0.8238], ["O", 0.9978, 0.5345, 0.9617], ["O", 0.8647, 0.4678, 0.6536], ["Nb", 0.4503, 0.1125, 0.7431], ["O", 0.4245, 0.6988, 0.6998], ["O", 0.377, 0.2123, 0.962], ["O", 0.2197, 0.4376, 0.8632], ["O", 0.3436, 0.6684, 0.6122], ["O", 0.4787, 0.1855, 0.8171], ["O", 0.4571, 0.8949, 0.8975], ["O", 0.3184, 0.7093, 0.8529], ["O", 0.676, 0.3946, 0.9654], ["O", 0.9711, 0.2931, 0.9142], ["O", 0.6587, 0.281, 0.8703], ["Nb", 0.2806, 0.5873, 0.8897], ["O", 0.9735, 0.8776, 0.8727], ["Nb", 0.5282, 0.0353, 0.9228], ["O", 0.0732, 0.4972, 0.8303], ["O", 0.7176, 0.9494, 0.7008], ["Nb", 0.5244, 0.5448, 0.6524], ["Ga", 0.2072, 0.5081, 0.6316], ["O", 0.2794, 0.0564, 0.7663], ["Nb", 0.5862, 0.5765, 0.8755], ["O", 0.7197, 0.7294, 0.9091], ["Ga", 0.6138, 0.7823, 0.6878], ["Nb", 0.7988, 0.2488, 0.7635], ["Nb", 0.5059, 0.0144, 0.807], ["Ga", 0.1735, 0.6783, 0.9473], ["O", 0.7513, 0.4112, 0.9179], ["O", 0.8467, 0.9959, 0.8195], ["O", 0.0541, 0.5264, 0.6132], ["Nb", 0.1361, 0.9032, 0.783], ["O", 0.9003, 0.0094, 0.9159], ["O", 0.9847, 0.0229, 0.6142], ["O", 0.5494, 0.5251, 0.6151], ["O", 0.4772, 0.1715, 0.9161], ["O", 0.161, 0.8104, 0.6132], ["O", 0.5831, 0.682, 0.8485], ["Ga", 0.1331, 0.9558, 0.8507], ["Nb", 0.9811, 0.1813, 0.9402], ["O", 0.7892, 0.2112, 0.7265], ["O", 0.4919, 0.0396, 0.7127], ["Nb", 0.9491, 0.6765, 0.8808], ["O", 0.9298, 0.4414, 0.7668], ["O", 0.0462, 0.6966, 0.7972], ["Nb", 0.2579, 0.9559, 0.6445], ["O", 0.2973, 0.6247, 0.9636], ["O", 0.5185, 0.9991, 0.9604], ["O", 0.1773, 0.341, 0.6141], ["O", 0.2934, 0.0751, 0.6725], ["O", 0.6864, 0.1615, 0.6674], ["Ga", 0.1328, 0.1653, 0.6302], ["O", 0.7679, 0.5964, 0.8683], ["Nb", 0.7595, 0.2835, 0.6392], ["O", 0.6484, 0.6364, 0.6814], ["O", 0.291, 0.8966, 0.8098], ["O", 0.7126, 0.9432, 0.8701], ["Nb", 0.8148, 0.3172, 0.8904]]}, "definitions": "The barrier for holes is the channel's valence edge less the insulator's, and that for electrons is the insulator's conduction edge less the channel's. By our own rule, the glass's valence edge passes over one filled level for every 20 anions, which in oxides usually puts it 0.2 to 0.7 eV under the highest, and with nitrogen can put it further. Its conduction edge passes over up to as many empty levels that are spread over fewer than ten atoms.", "run_times": ["r²SCAN and HSE06 on the channel's crystal (4 atoms): 11 s on 16 vCPUs (Intel Xeon).", "melt, quench and vibrations of the glass with PET-MAD, 6 runs (96 atoms): 2,056 to 3,158 s each on 4 vCPUs (AMD EPYC).", "r²SCAN relaxation of the glass in the DFT code, 6 runs (96 atoms): 209 to 588 s each on 16 vCPUs (AMD EPYC, Intel Xeon).", "levels of the glass in the DFT code, once with HSE06 and twice with dielectric-dependent PBE0, 6 runs (96 atoms): 271 to 577 s each on 16 vCPUs (AMD EPYC, Intel Xeon).", "melt and quench of the insulator on the channel with PET-MAD, 10 runs (286 atoms): 802 to 1,728 s each on 16 vCPUs (AMD EPYC, Intel Xeon).", "r²SCAN relaxation of the stack in the DFT code, 10 runs (376 atoms): 570 to 1,506 s each on 16 vCPUs (Intel Xeon)."]}